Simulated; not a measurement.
{"formula": "Rb2Na2CmO4", "space_group": "C2/m", "property": "electric field gradients and quadrupole couplings", "method": {"name": "r²SCAN", "program": "dft", "known_error": "In our tests on 74 crystals, none a known magnet or with a U, 83 quadrupole couplings lay typically 10% from the measured ones, but small ones can be far off, and in four salts with nearly degenerate d orbitals Fe's Mössbauer splittings were mostly 1.6 to 3 times too large."}, "notes": ["The gradients are for atoms at rest. Vzz is the tensor's principal value of largest size. A coupling is the size of eQVzz/h, for the isotope's tabulated quadrupole moment Q (Stone, IAEA, INDC(NDS)-0833, 2021). A site's number counts its element's sites in the structure's order.", "Spin–orbit coupling is left out, which can move the gradients at and beside Cm. In our tests it moved some heavy elements' by next to nothing, and Bi's in Bi₂Se₃ by over half.", "The gradients are those of the magnetic state, whose order, uneven filling of the orbitals or slight distortion can give a site a gradient or an asymmetry that the structure's symmetry forbids. Where it makes a site's atoms differ, the largest is given. An NQR line leaves out the hyperfine field of that order, which would split it.", "The remaining notes are on the crystal's structure and ground state.", "Nearly all the compounds of Cm from which the hull is built are copies of like elements' compounds, so a missing competing phase is likelier than usual.", "A partly filled 5f shell has several states in r²SCAN, and a calculation can end in one that is up to 0.1 eV per atom above the lowest, with another gap and another ranking of the magnetic orders.", "The ground state's moments on curium are the spins alone, without the orbital moments that spin–orbit coupling brings. The real moments on curium, and their order, may be quite different, or they may vanish.", "r²SCAN puts the filled 5f levels of curium too high and the empty ones too low, so the real gap may be much wider than r²SCAN's, as it was by 1.5 to 2 eV in our tests of three dioxides.", "r²SCAN can choose the wrong magnetic order, or give one to a crystal that really has none."], "caution": "Some of these results are doubtful; see the notes after them.", "values": {"sites": {"Rb": {"Vzz_1e21_V_per_m2": -9.86, "asymmetry": 0.89, "isotope": "87Rb", "quadrupole_coupling_size_MHz": 31.8, "highest_NQR_line_MHz": 17.9}, "Na": {"Vzz_1e21_V_per_m2": 1.76, "asymmetry": 0.99, "isotope": "23Na", "quadrupole_coupling_size_MHz": 4.43, "highest_NQR_line_MHz": 2.55}, "Cm": {"Vzz_1e21_V_per_m2": null}, "O1": {"Vzz_1e21_V_per_m2": 6.69, "asymmetry": 0.32, "isotope": "17O", "quadrupole_coupling_size_MHz": 4.14, "highest_NQR_line_MHz": 1.22}, "O2": {"Vzz_1e21_V_per_m2": -1.02, "asymmetry": 0.11, "isotope": "17O", "quadrupole_coupling_size_MHz": 0.633, "highest_NQR_line_MHz": 0.19}}}, "structure": {"cell": {"a": 13.098, "b": 3.689, "c": 8.985, "beta": 129.92}, "sites": [["Rb", "4i", 0.1717, 0, 0.7798], ["Na", "4i", 0.3553, 0, 0.6191], ["Cm", "2a", 0, 0, 0], ["O", "4i", 0.1905, 0, 0.2839], ["O", "4i", 0.4372, 0, 0.0971]], "relaxed_in": "r²SCAN", "starting_structure": "a guess, made by putting other elements into another crystal's structure, with its cell estimated from like compounds, by learned potentials and a fit to DFT's volumes"}, "ground_state": {"method": "r²SCAN", "program": "dft", "energy_above_hull_meV_per_atom": 4, "magnetic_order": "antiferromagnetic"}, "notes_on_the_results": {"notes": ["In 10²¹ V/m², Vzz comes out as −32.5 (asymmetry 0.42) at Cm. That isn't given as a value, since the f shell may be partly filled, and this calculation can't be relied on for which of its orbitals are filled.", "Where the asymmetry is near 1, Vzz's sign and axis say little."]}, "run_times": {"this_property": ["r²SCAN single point with electric field gradients (18 atoms, 144 k-points, spin-polarised): 26 s on 16 vCPUs (Intel Xeon)."]}}